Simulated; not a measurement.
{"formula": "Ca2Cu2Si3", "space_group": "Cmcm", "property": "optical response and colour of a metal", "method": {"name": "r²SCAN", "program": "dft", "known_error": "In our tests on 21 metals, its reflectance near 633 nm missed the measured one by 4 percentage points in the median, but by 19 to 28 in copper, TiN and AuAl₂, and in an earlier test by 38 in VN."}, "notes": ["The spectrum is that of independent particles, without local fields or spin–orbit coupling. The free electrons' damping isn't calculated, but taken as 0.1 eV. The transitions between bands are smeared by 0.1 eV, and their lifetimes, which would smooth peaks and dips, are left out.", "A reflectance is a flat surface's at normal incidence, and the colour is that of its mirror reflection in daylight. They and ε are means over polarisations. The film is free-standing and has that mean ε, and the sunlight is AM1.5G. The sphere is far smaller than the wavelength, and a value for a range is a mean over photon energy.", "r²SCAN puts the filled d bands of Cu too high, so any transitions from them begin too low, in a true metal by some tenths of an eV.", "The lowest plasmon is taken as the first energy at which ε₁ rises through zero with an ε₂ under 2, or under 5 if that zero is sharp. The strongest peak of energy loss can lie far higher. Over 8 eV ε₁ often grazes zero, so the plasmon can be many eV wide, and another zero could have counted. Its energy hasn't been tested against measurement."], "structure": {"cell": {"a": 4.256, "b": 17.737, "c": 6.621}, "sites": [["Ca", "4c", 0, 0.0563, 0.25], ["Ca", "4c", 0, 0.8405, 0.25], ["Cu", "8f", 0, 0.313, 0.5616], ["Si", "4c", 0, 0.2255, 0.25], ["Si", "8f", 0, 0.4401, 0.0738]], "relaxed_in": "r²SCAN", "starting_structure": "a calculated one from the Alexandria database"}, "values": {"unscreened_plasma_energy_of_free_electrons_eV": 3.68, "least_unscreened_plasma_energy_over_polarisations_eV": 2.86, "polarisation_of_plasmon_and_onset": "along a", "lowest_plasmon_eV": 15.12, "interband_onset_eV": null, "reflectance_percent": {"450 nm": 48, "550 nm": 41, "633 nm": 37, "650 nm": 37}, "permittivity_at_633_nm": {"ε1": 8.3, "ε2": 11}, "interband_ε2": {"0.5 eV": 18, "0.75 eV": 19, "1 eV": 17, "1.25 eV": 12, "1.5 eV": 10, "2 eV": 11, "3 eV": 14, "5 eV": 7.8}, "colour_CIELAB": {"L*": 70, "a*": -1, "b*": -7, "C*": 7}, "sunlight_absorbed_by_an_opaque_piece_percent": 53, "daylight_through_a_10_nm_film_percent": 31, "width_of_hyperbolic_range_eV": 0.0, "absorption_of_a_small_sphere_in_water_um2_per_um3": {"400 to 700 nm": 12, "700 to 1350 nm": 9.3}, "mean_interband_ε2_from_800_to_2500_nm": 15}, "ground_state": {"method": "r²SCAN", "program": "dft", "energy_above_hull_meV_per_atom": 63, "magnetic_order": "none"}, "notes_on_the_results": {"notes": ["The free electrons' plasma energy is 3.68 eV (4.5 along a, 3.5 along b and 2.9 along c). The plasmon is given for light polarised along a, where the crystal conducts best. That polarisation's ε₁ first rises through zero at 1.38 eV, but with an ε₂ of 4.8 that is too damped to count as a plasmon. With such a loss a zero counts only if its width is under a fifth of its energy, and this one's width is 0.39 eV. The lowest zero that is sharp, or has little loss, is the plasmon at 15.12 eV.", "Up to 8 eV, the mean ε₂ of the transitions between bands has a local peak of 18 at 2.6 eV. For light polarised along a, the ε₂ of the transitions between bands is already over 1 at 0.3 eV, the lowest energy that is looked at, so no onset is given. A clear window, in which it stays under 1 just above the plasmon, is looked for only where the plasmon lies under 5 eV.", "At 633 nm, by axis, ε is 8.0 + 6.1i along a, 9.4 + 12i along b and 7.6 + 14i along c. Depending on the polarisation, it reflects 30% along a, 40% along b and 42% along c, a contrast of 13 points by the unrounded values.", "Between 0.5 and 5 eV, a small sphere of it in water absorbs with its most prominent peak at 1.30 eV, where its cross-section for each volume is 14 μm² per μm³ and ε is −2.1 + 5.0i for the polarisation that absorbs most. By 5 eV that cross-section has risen further, to 65. The sphere's plasmon needs ε₁ near −3.5 and a small ε₂.", "From 3.21 eV to 4.03 eV, ε₁ is negative for one polarisation and positive for another, and that is the widest of several such stretches. But to count as hyperbolic it has to be larger in size than ε₂ in both, and no such range is 0.05 eV wide. Within that stretch it comes nearest at 3.54 eV, where ε is 4.6 + 14i along a, −5.0 + 15i along b and 0.59 + 17i along c."]}, "run_times": {"this_property": ["r²SCAN single point with independent-particle optics (14 atoms, 288 k-points, 166 bands, k·p interpolation between the k-points): 2.7 min on 4 vCPUs (AMD EPYC)."]}}